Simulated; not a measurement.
{"formula": "TaMoGaC", "space_group": "P-3m1", "property": "orbital make-up of the electronic states", "method": {"name": "r²SCAN, with Löwdin's projections of the states", "program": "our DFT code", "known_error": "In our tests on 61 crystals, our DFT code and VASP agreed within 0.05 eV on a centre and 1 point on a share nine times in ten, but another choice of orbitals often changes a share by 10 to 60% of itself, and typically moves a centre by 0.1 eV, or by 0.3 for an early metal's d and 0.7 for a metal's p."}, "notes": ["Our DFT code projects the states on free atoms' orbitals, made orthogonal by Löwdin's method, and our own script averages over energy, so counts and shares are approximate.", "A shell's centre is the mean energy of the middle 80% of its filled states, over all its element's atoms, and its marks are the means around their 10% and 90% points. Its count includes its share of the bonds, so a formally empty shell has one too.", "Energies are from the Fermi level, and states are counted down to −17 eV. A shell may have gaps between its marks, so its centre is a mean and needn't be a level. Weight in a distant band can pull a mark far out, and the centre too.", "Densities of states are of both spins, and are converged to about 5%, except beside narrow peaks and in dips. Those at the Fermi level are averaged over about 0.1 eV, so beside a steep edge they take in its tail.", "The rest of the states lies in shells that aren't named, such as most elements' outer s, or in no orbital, as between the atoms. Most metals' empty p shells aren't projected on, so their neighbours' counts and shares take in part of that weight.", "These states are calculated without spin–orbit coupling, which would split Ta 5d."], "structure": {"cell": {"a": 3.097, "c": 13.2}, "sites": [["Ta", "2d", "1/3", "2/3", 0.0933], ["Mo", "2d", "1/3", "2/3", 0.4136], ["Ga", "2d", "1/3", "2/3", 0.7423], ["C", "1a", 0, 0, 0], ["C", "1b", 0, 0, 0.5]], "relaxed_in": "r²SCAN", "starting_structure": "a calculated one from the Open Quantum Materials Database"}, "values": {"filled_shells": {"Ta 5d": {"electrons_per_atom": 3.9, "centre_eV": -3.78, "lower_mark_eV": null, "upper_mark_eV": -0.8}, "Mo 4d": {"electrons_per_atom": 5.2, "centre_eV": -3.54, "lower_mark_eV": -7.9, "upper_mark_eV": -0.6}, "Ga 4s": {"electrons_per_atom": 1.1, "centre_eV": -6.95, "lower_mark_eV": -9.5, "upper_mark_eV": -3.9}, "Ga 4p": {"electrons_per_atom": 2.2, "centre_eV": -3.61, "lower_mark_eV": -8.0, "upper_mark_eV": -1.5}, "C 2p": {"electrons_per_atom": 3.2, "centre_eV": -5.59, "lower_mark_eV": -7.2, "upper_mark_eV": -3.7}}, "states_at_the_fermi_level_per_eV_per_atom": 0.43, "mean_states_per_eV_per_atom_in_ranges_from_the_fermi_level": {"−1.5 to 0 eV": 0.35, "−0.3 to 0 eV": 0.38, "0 to 0.3 eV": 0.46, "0 to 1.5 eV": 0.66}, "shares_at_the_fermi_level_percent": {"Mo 4d": 42, "Ta 5d": 36, "Ga 4p": 9, "C 2p": 7, "Ga 4s": 4, "the rest": 3}, "states_at_the_fermi_level_per_eV_per_atom_of_its_element": {"Ta 5d": 0.62, "Mo 4d": 0.72, "Ga 4s": 0.072, "Ga 4p": 0.15, "C 2p": 0.11}}, "ground_state": {"method": "r²SCAN", "program": "our DFT code", "energy_above_hull_meV_per_atom": 83, "magnetic_order": "none"}, "notes_on_the_results": {"notes": ["Part of Ta 5d lies far down, among the s bands, which pull its lower mark down to −8.8 eV, so that isn't given as a value.", "Within 1.5 eV of the Fermi level the density of states, per eV and atom and averaged over about 0.1 eV, is highest (1.09) at +1.10 eV. Within 1.5 eV of the Fermi level it is lowest (0.23) at −1.35 eV."]}, "run_times": {"this_property": ["Our DFT code, r²SCAN single point with density of states (8 atoms, 507 k-points, 2,880-point k-mesh for the density of states): 16 s on 16 vCPUs (Intel Xeon)."]}}